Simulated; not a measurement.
{"formula": "BaSn2O3", "space_group": "Cmcm", "property": "dielectric response", "method": {"name": "r²SCAN perturbation theory, at 0 K", "program": "dft", "known_error": "In our tests against measurements, in r²SCAN, electronic permittivities of main-group and closed-shell compounds were typically 4% too high (65 crystals), and static ones under 20 were 4% off (85, mostly measured at room temperature)."}, "notes": ["In our tests on crystals that have gaps under 1.5 eV and no Pb or Bi, the electronic permittivity was up to 40% off.", "The indices and the reflectance, at normal incidence, hold well below the gap and above the vibrations, and the polarisability is by Clausius and Mossotti's relation. A single permittivity is a mean over directions, and the single index and the reflectance follow from the mean electronic permittivity. The principal indices are listed lowest first, and the birefringence is their spread.", "Tensors have x along a and y in the plane of a and b, and a Born tensor is that of the atom at its site's listed position, with a row for each direction of the field. An element's sites are numbered in the structure's order.", "The listed frequencies are harmonic, at Γ and transverse, with each degenerate set given once. Stability away from Γ wasn't calculated.", "The values leave out spin–orbit coupling."], "caution": "Some of these results are doubtful; see the notes after them.", "values": {"static_permittivity": 13.3, "electronic_permittivity": 5.46, "ionic_permittivity": 7.84, "refractive_index": 2.34, "principal_refractive_indices": [2.226, 2.328, 2.45], "birefringence": 0.225, "reflectance_below_the_gap": 0.16, "electronic_polarisability_Å3_per_formula_unit": 17.8, "static_permittivity_tensor": [[13.5, 0, 0], [0, 15.0, 0], [0, 0, 11.4]], "electronic_permittivity_tensor": [[6.0, 0, 0], [0, 4.95, 0], [0, 0, 5.42]], "born_charges_e": [{"site": "Ba", "mean": 2.87, "tensor": [[3.05, 0, 0], [0, 2.6, 0], [0, 0, 2.97]]}, {"site": "Sn", "mean": 2.26, "tensor": [[1.69, 0, 0], [0, 2.84, -0.09], [0, -0.53, 2.26]]}, {"site": "O1", "mean": -2.58, "tensor": [[-1.21, 0, 0], [0, -1.64, 0], [0, 0, -4.91]]}, {"site": "O2", "mean": -2.41, "tensor": [[-2.61, 0, 0], [0, -3.32, 0.26], [0, -0.55, -1.29]]}], "infrared_active_frequencies_cm-1": [45, 80, 101, 105, 162, 181, 234, 258, 352, 399, 416, 447, 591], "permittivity_that_each_adds": [0.25, 1.85, 0.65, 1.7, 0.1, 0.04, 0.36, 0.34, 0.18, 0.75, 0.26, 0.86, 0.5], "other_optical_frequencies_cm-1": [50, 59, 66, 67, 75, 94, 122, 138, 184, 195, 214, 249, 258, 267, 407, 412, 415, 493, 528, 633], "highest_polar_longitudinal_frequency_cm-1": 679}, "structure": {"cell": {"a": 6.272, "b": 9.735, "c": 8.184}, "sites": [["Ba", "4c", 0, -0.0011, 0.25], ["Sn", "8f", 0, 0.3369, 0.5047], ["O", "4c", 0, 0.7068, 0.25], ["O", "8e", 0.2829, 0, 0]], "relaxed_in": "r²SCAN", "starting_structure": "a calculated one from the Open Quantum Materials Database"}, "ground_state": {"method": "r²SCAN", "program": "dft", "energy_above_hull_meV_per_atom": 88, "magnetic_order": "none"}, "notes_on_the_results": {"notes": ["The k-mesh may be coarse for the vibrations. It wasn't refined further, since a small error in their forces would change the static permittivity by under 4%.", "The least direct gap is only 1.18 eV in r²SCAN, whose gaps are usually too narrow, so the electronic permittivity and the figures that grow with it may be too large. In our tests r²SCAN's ε∞ was 7% above measurement in GaAs, but 29% in Cu₂O, whose band edge has d states.", "Of the 7.84 that the ions add to the mean permittivity, 1.85 comes from the vibration at 80 cm⁻¹ (kinetic energy 67% Ba and 27% Sn), 1.70 from that at 105 cm⁻¹ (58% Ba, 25% O and 16% Sn) and 0.86 from that at 447 cm⁻¹ (89% O and 11% Sn). The lowest vibration that adds 0.1 or more is at 45 cm⁻¹ (81% Sn and 15% O), and adds 0.25. The polar vibrations' mean frequency, weighted by what each adds and taken over inverse squares, is 109 cm⁻¹.", "The lowest optical vibration's kinetic energy is 81% Sn and 15% O, and the highest one's 94% O.", "The structure's symmetry forbids piezoelectricity.", "The remaining notes are on the crystal's structure and ground state.", "Another structure of this formula, one from OQMD in space group C2/c, lies 5 meV per atom below the crystal.", "At its size, the gap in r²SCAN is typically 20 to 40% too narrow, by our tests, and can be under half the real one."]}, "run_times": {"this_property": ["r²SCAN DFPT Γ-point phonons, permittivity and Born charges with their ground state (12 atoms, 96 k-points, 700-point k-mesh for the density and further k-points of its own for the field's response): 2.9 min on 16 vCPUs (AMD EPYC)."]}}